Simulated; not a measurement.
{"formula": "MgSc2S4", "space_group": "Fd-3m", "property": "point defect", "of": {"defect": "Cl on S's site"}, "method": {"name": "r²SCAN supercell at one k-point, searched from several starting structures in PBEsol, corrected for its size, and set against HSE06's band edges", "program": "VASP 6.6.1, with our DFT code for the band edges and the permittivity, and pydefect 0.10.1 for the correction", "known_error": "Twenty donors' levels were 0.15 eV from measured ones on average, but the seven deeper than 0.1 eV were 0.4 off and the worst 1.4; formation energies were 0.5 eV off for Schottky and Frenkel pairs, nearly all in halides, and a like calculation of neutral oxygen vacancies was 0.8 eV off."}, "notes": ["Charges from +1 to −1 were calculated, in a supercell of 56 atoms whose images lie 10.7 Å apart. There, at one mean-value k-point, away from Γ, VASP relaxed eight defect structures with PBEsol, and then, with r²SCAN, the best at each charge that the defect held. A relaxation stops, often at its first step in the second functional, once it is predicted to gain under 4 meV more in the first or 8 meV in the second, and that gain is counted. One that runs out of steps may have up to 50 meV left. The size correction (after Kumagai and Oba) uses a static permittivity of 13.9.", "The remaining notes are on the crystal's structure and ground state.", "The gap in r²SCAN is typically 20 to 30% too narrow, by our tests."], "caution": "Some of these results are doubtful; see the notes after them.", "structure": {"origin_choice": 2, "cell": {"a": 10.663}, "sites": [["Mg", "8a", 0.125, 0.125, 0.125], ["Sc", "16d", 0.5, 0.5, 0.5], ["S", "32e", 0.2577, 0.2577, 0.2577]], "relaxed_in": "r²SCAN", "starting_structure": "a measured one from the Crystallography Open Database"}, "values": {"host_band_gap_eV": 2.63, "stable_charges": [1, 0], "transition_levels": [{"charges": "+1/0", "above_valence_band_eV": 2.59, "below_conduction_band_eV": 0.04, "kind": "shallow donor"}], "formation_energy_with_fermi_level_at_valence_band_top_eV": {"+1": -1.69, "0": 0.9}, "formation_energy_with_fermi_level_in_mid_gap_eV": -0.37, "growth_for_these_energies": {"favours_the_defect": "most", "chemical_potentials_from_elements_at_0_K_eV": {"Cl": -2.67, "S": -2.21}, "in_equilibrium_with": ["solid MgS from the Materials Project", "solid MgCl₂ from the Materials Project", "solid Sc₃S₄ (structure by analogy)"]}}, "ground_state": {"method": "r²SCAN", "program": "our DFT code", "energy_above_hull_meV_per_atom": 0, "magnetic_order": "none"}, "notes_on_the_results": {"notes": ["Aligned by the mean electrostatic potential, HSE06's valence-band top lies 0.35 eV below r²SCAN's, and its conduction-band bottom 0.27 eV above r²SCAN's, whose gap is 2.01 eV with the supercell's settings. Unless it is said below, a deep level stays put while those edges move, so its depth changes by that edge's shift.", "The level (+1/0) is shallow: no deeper state of its electron was found by a search that began in PBEsol, and a hydrogen-like model with a calculated band mass of 0.6 free-electron masses binds it by roughly 0.043 eV.", "At a charge of +1, it has 1 Mg at 2.52 Å and 3 Sc at 2.78 Å, where S had 1 Mg at 2.45 Å and 3 Sc at 2.59 Å.", "At a charge of −1 the extra electrons spread widely from each of the search's usual starting structures that settled in PBEsol, whose conduction band lies too low. So four distorted starting structures were relaxed again at a k-point where that band lies 0.46 eV higher. None gave a settled structure with those electrons localised in the gap. A DX centre isn't ruled out.", "Cl₂ is taken as no richer than at 1000 K and 1 bar, and all else is at 0 K. With the Fermi level less than 1.69 eV above the valence-band top its energy is below zero, so it would form until it had pushed the Fermi level back.", "Only the nearest neighbours are listed, so longer bonds may be left out. HSE06 often makes so wide a gap too narrow, by a few tenths of an eV or, in the widest, by over 2 eV, so levels may lie further from one edge or both than is given, and one just inside the true gap may be missed. The edges' error also passes into the formation energies of charged states, and of those with a shallow or localised carrier."]}, "run_times": {"this_property": ["Our DFT code, r²SCAN single point (14 atoms, 3×3×3 k-mesh): 5 s on 4 vCPUs (AMD EPYC).", "Our DFT code, HSE06 single point (14 atoms, 3×3×3 k-mesh): 14 s on 16 vCPUs (AMD EPYC).", "Our DFT code, r²SCAN single point with band energies (14 atoms, 4×4×4 k-mesh, bands at 4 k-points): 10 s on 4 vCPUs (AMD EPYC).", "Our DFT code, r²SCAN DFPT Γ-point phonons, permittivity and Born charges with their ground state (14 atoms, 4×4×4 k-mesh, further k-points of its own for the field's response): 40 s on 16 vCPUs (AMD EPYC).", "pydefect, finite-size charge corrections, 7 runs: 2 to 3 s each on 4 vCPUs (AMD EPYC), summing to 18 s.", "Its runs, timed or not, include those on the perfect crystal, and any on an element, but not those behind its hull of competing phases."]}}